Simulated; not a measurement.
{"formula": "CaMgRh", "space_group": "P-62m", "property": "relaxed structure and formation energy", "method": {"name": "r²SCAN", "program": "dft", "known_error": "On alloys and other crystals with few anions or none in our tests, it missed measured formation enthalpies by 0.05 eV per atom and volumes by 1.5% on average. Its competing phases and elements may have used any of our builds. Put on one zero, their energies agreed within 0.13 meV per atom in nine of ten, but about one magnetic run in fifty ended in another state."}, "notes": ["A learned potential took the relaxation's first steps, and DFT finished it. No distortion of lower symmetry was looked for, except any that an order of spins or orbitals brings, so the crystal may be unstable against one.", "The hull is built from a list of measured and predicted phases of these elements, in the same method. Most of those were relaxed by a learned potential and then loosely by DFT, which in a few left the potential's cell as it was.", "In our tests the cohesive energies of 22 transition metals missed by 0.4 eV per atom on average, and a compound carries its elements' errors in proportion.", "The states at the Fermi level are averaged over about 0.1 eV.", "A label such as Rh1 counts that element's sites, in the structure's order.", "The formation energy is relative to fcc Ca, hcp Mg and fcc Rh."], "caution": "Some of these results are doubtful; see the notes after them.", "values": {"formation_energy_eV_per_atom": -0.386, "energy_above_hull_meV_per_atom": 20, "cohesive_energy_eV_per_atom": 3.46, "band_gap_eV": 0.0, "states_at_fermi_level_per_eV_per_atom": 0.41, "unenhanced_sommerfeld_coefficient_mJ_per_K2_per_mol_of_atoms": 0.97, "density_g_per_cm3": 4.43, "volume_Å3_per_atom": 20.9, "magnetic_order": "none", "dimensions_of_bonding": 3, "is_polar": false, "nearest_neighbours_Å": {"Mg–Rh": 2.75, "Ca–Rh": 2.98}, "neighbours": {"Ca": "5 Rh (1 at 2.98 and 4 at 3.02 Å), 6 Mg (2 at 3.22 and 4 at 3.36 Å) and 4 Ca at 3.71 Å", "Mg": "4 Rh at 2.75 Å, 2 Mg at 3.01 Å and 6 Ca (2 at 3.22 and 4 at 3.36 Å)", "Rh1": "6 Mg at 2.75 Å and 3 Ca at 2.98 Å", "Rh2": "3 Mg at 2.75 Å and 6 Ca at 3.02 Å"}, "lowest_mixture_of_other_formulas": [{"formula": "Ca2MgRh2", "space_group": "Immm", "share_of_atoms": 0.556, "formation_energy_eV_per_atom": -0.423, "structure_is_from": "OQMD"}, {"formula": "CaMg2Rh", "space_group": "Pnma", "share_of_atoms": 0.444, "formation_energy_eV_per_atom": -0.385, "structure_is_by_analogy": true}], "energy_above_that_mixture_meV_per_atom": 20}, "structure": {"cell": {"a": 7.134, "c": 4.267}, "sites": [["Ca", "3f", 0.4171, 0, 0], ["Mg", "3g", 0.7561, 0, 0.5], ["Rh", "1a", 0, 0, 0], ["Rh", "2d", "1/3", "2/3", 0.5]], "relaxed_in": "r²SCAN", "before_relaxation": {"source": "a calculated one from the Alexandria database", "space_group": "P-62m", "cell": {"a": 7.168, "c": 4.302}, "sites": [["Ca", "3f", 0.4166, 0, 0], ["Mg", "3g", 0.7566, 0, 0.5], ["Rh", "1a", 0, 0, 0], ["Rh", "2d", "1/3", "2/3", 0.5]]}}, "notes_on_the_results": {"notes": ["Another structure of this formula, one from OQMD in space group Pnma, lies 13 meV per atom below the crystal. That structure has a formation energy of −0.398 eV per atom and 20.9 Å³ per atom, and is listed with 12 atoms in its primitive cell. On its own mesh of k-points, that structure's gap is zero in r²SCAN.", "No lower state came from starting with parallel or opposed spins."]}, "run_times": {"relaxation_and_ground_state": ["The learned potential PET-MAD, first guess at the structure, which DFT may not use (9 atoms): 18 s on 4 vCPUs (AMD EPYC).", "r²SCAN single point, 10 runs: from 10 s (9 atoms, 200 k-points, light settings) to 36 s (18 atoms, 100 k-points, spin-polarised, light settings) on 4 vCPUs (AMD EPYC), summing to 3.1 min.", "r²SCAN single point, 2 runs (18 atoms, 144 k-points, spin-polarised, light settings): 27 to 29 s each on 16 vCPUs (AMD EPYC).", "r²SCAN relaxation (9 atoms, 243 k-points, 4 steps): 19 s on 4 vCPUs (AMD EPYC).", "r²SCAN single point with band energies (9 atoms, 324 k-points, bands at 116 k-points): 13 s on 16 vCPUs (AMD EPYC).", "Together these used 33 vCPU-minutes."]}}